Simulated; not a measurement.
{"formula": "Ba3Hf2S7", "space_group": "Cmmm", "property": "effective masses", "method": {"name": "r²SCAN+rVV10 without spin–orbit coupling or phonons, as the bare bands' conductivity masses, averaged over each edge's carriers at 300 K", "program": "The DFT code and BoltzTraP2 26.3.1", "known_error": "In our tests against HSE06 with spin–orbit coupling, r²SCAN's mean masses were 8% off for the electrons of 12 semiconductors and 13% off for the holes of nine, which were mostly too light."}, "notes": ["The layers lie in the ac plane.", "By the lengths of its bonds it only just counts as layered, so the mass within its layers needn't be that of separate sheets.", "A carrier's mass is the harmonic mean over directions.", "The distance to the next band is the least at one k-point, among the states within 0.1 eV of the edge.", "Values are capped at 50 mₑ. A heavier mass is only rough, and the interpolation's noise can make it far too light.", "Coordinates of k are in the reciprocal axes of the conventional cell."], "caution": "Some of these results are doubtful; see the notes after them.", "values": {"electron_mass_mₑ": 0.29, "electron_masses_by_direction_mₑ": {"along c": 0.18, "along a": 0.2, "along b": "over 50"}, "electron_mass_within_layers_mₑ": 0.19, "electron_density_of_states_mass_mₑ": 0.69, "effective_density_of_conduction_states_at_300_K_per_cm3": 1.4e+19, "conduction_bottom_at": "zone-boundary point k = (0, 1, 0)", "distance_to_the_next_conduction_band_eV": 0.06, "hole_mass_mₑ": 1.7, "hole_masses_by_direction_mₑ": {"along a": 0.93, "along b": 1.4, "along c": 42}, "hole_mass_within_layers_mₑ": 1.8, "hole_density_of_states_mass_mₑ": 5.5, "effective_density_of_valence_states_at_300_K_per_cm3": 3.2e+20, "valence_top_at": "near k = (0.5, 0.5, 0.11)", "distance_to_the_next_valence_band_eV": 0.1}, "structure": {"cell": {"a": 5.012, "b": 25.292, "c": 4.871}, "sites": [["Ba", "2a", 0, 0, 0], ["Ba", "4i", 0, 0.1821, 0], ["Hf", "4j", 0, 0.3982, 0.5], ["S", "2c", 0.5, 0, 0.5], ["S", "4i", 0, 0.4015, 0], ["S", "4j", 0, 0.0959, 0.5], ["S", "4j", 0, 0.3001, 0.5]], "relaxed_in": "r²SCAN+rVV10", "starting_structure": "a calculated one from the Alexandria database"}, "ground_state": {"method": "r²SCAN+rVV10", "program": "dft", "energy_above_hull_meV_per_atom": 75, "magnetic_order": "none"}, "notes_on_the_results": {"notes": ["Electrons, whose edge lies at the zone-boundary point k = (0, 1, 0): 0.18 mₑ along c, 0.20 along a and 130 along b, with a harmonic mean of 0.29. Within the layers the mass runs from 0.18 mₑ along c to 0.20 along a, with a harmonic mean of 0.19. Their density-of-states mass, with all bands and valleys, is 0.69 mₑ. At the edge's own wavevector, the next band lies 0.09 eV higher. Among the states within 0.1 eV of the edge, that vertical distance falls to about 0.06 eV.", "HSE06 puts the valence top at zone-boundary point k = (0.5, 0.5, 0), so the holes' masses may differ from these.", "The remaining notes are on the crystal's structure and ground state.", "Another structure of this formula, one built by analogy with a form of Ba₃Zr₂S₇, in space group I4/mmm, lies 70 meV per atom below the crystal.", "At its size, the gap in r²SCAN+rVV10 is typically 20 to 40% too narrow, by our tests, and can be under half the real one."]}, "run_times": {"this_property": ["r²SCAN+rVV10 single point with band energies, 6 runs (12 atoms, 80 k-points): from 9 s (bands at 42 k-points) to 30 s (bands at 320 k-points) on 16 vCPUs (AMD EPYC), summing to 2.2 min.", "r²SCAN+rVV10 single point with band energies (12 atoms, 80 k-points, bands at 1 k-point): 12 s on 4 vCPUs (AMD EPYC).", "BoltzTraP2, band interpolation and Boltzmann transport (12 atoms, 7 bands, 743 irreducible k-points): 16 s on 4 vCPUs (Intel Xeon).", "Together these used 38 vCPU-minutes."]}}